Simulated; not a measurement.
{"formula": "PrOBr", "space_group": "P4/nmm", "property": "self-trapping of a carrier as a small polaron", "of": {"carrier": "electron"}, "method": {"name": "r²SCAN+rVV10 supercell at one k-point, searched from several distortions in PBEsol, with the carrier's self-interaction avoided by taking its energy from an orbital of the distorted, neutral cell and its forces from a run with a twentieth of it", "program": "VASP 6.6.1, with our DFT code for the permittivities", "known_error": "In 34 cases in oxides and halides, of which only three were free holes, it agreed with measurement on whether a carrier traps itself."}, "notes": ["A starting distortion around a single atom was calculated for Pr, and for no other element. The 4f shell of Pr is frozen, so the electron can't go into it here. If it does in the real crystal, it is trapped more deeply.", "The remaining notes are on the crystal's structure and ground state.", "Pr is calculated as trivalent, with its 4f electrons held in the core, so their moment and levels are left out. Its PAW file is pslibrary's, regenerated with an added f projector that was set by agreement with VASP.", "Pr's filled 4f level can really lie above the anions' bands, and narrow the gap greatly.", "The gap in r²SCAN+rVV10 is usually too narrow, unless a real 4f level lies inside it."], "values": {"trapping_energy_eV": 0.0}, "structure": {"origin_choice": 2, "cell": {"a": 4.107, "c": 7.364}, "sites": [["Pr", "2c", 0.25, 0.25, 0.1613], ["O", "2a", 0.75, 0.25, 0], ["Br", "2c", 0.25, 0.25, 0.636]], "relaxed_in": "r²SCAN+rVV10", "starting_structure": "a measured one from the Crystallography Open Database"}, "ground_state": {"method": "r²SCAN+rVV10", "program": "our DFT code", "energy_above_hull_meV_per_atom": 0, "magnetic_order_without_4f_moments": "none"}, "notes_on_the_results": {"notes": ["The supercell has 48 atoms, and its images lie 11.0 Å apart. In that cell, at one mean-value k-point, away from Γ, VASP relaxed two starting distortions with PBEsol, in which none bound the electron, and then the likeliest of them with r²SCAN+rVV10. In r²SCAN+rVV10, at that k-point, the undistorted cell's lowest empty orbital is 84% on Pr, 8% on O and 8% on Br, counting only what lies within spheres about the atoms, which would miss much of it if it is s-like.", "No self-trapped electron was found. From the likeliest starting structure it spread too far to count as localised in both functionals, even when the forces that it exerts on the atoms were artificially increased. So the trapping energy is given as 0. A large polaron, wider than the cell, isn't ruled out."]}, "run_times": {"this_property": ["Our DFT code, r²SCAN single point, 2 runs (6 atoms): 6 s (64 k-points) and 9 s (294 k-points) on 4 vCPUs (AMD EPYC).", "Our DFT code, r²SCAN single point with band energies, 2 runs (6 atoms, 64 k-points): 7 s (bands at 10 k-points) and 8 s (bands at 66 k-points) on 4 vCPUs (AMD EPYC).", "Our DFT code, r²SCAN DFPT Γ-point phonons, permittivity and Born charges with their ground state (6 atoms, 64 k-points, 64-point k-mesh for the field's response in a reduced basis, 288-point k-mesh for the sum of the electric susceptibility): 91 s on 4 vCPUs (AMD EPYC).", "pydefect, finite-size charge corrections, 2 runs: 2 to 4 s each on 4 vCPUs (AMD EPYC)."]}}